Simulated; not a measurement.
{"formula": "MnIr7", "space_group": "Fm-3m", "property": "band gap", "method": {"name": "HSE06, without phonons or spin–orbit coupling", "program": "dft", "known_error": "In our tests HSE06 closed several narrow gaps, of up to 0.3 eV, and an optical one of 0.75 eV. A zero can also be false where the real crystal has a lower symmetry."}, "notes": ["The remaining notes are on the crystal's structure and ground state.", "r²SCAN can give a metal moments that are too large, or that the real one lacks, and can choose the wrong order."], "structure": {"cell": {"a": 7.671}, "sites": [["Mn", "4a", 0, 0, 0], ["Ir", "4b", 0.5, 0.5, 0.5], ["Ir", "24d", 0, 0.25, 0.25]], "relaxed_in": "r²SCAN", "starting_structure": "a calculated one from the Alexandria database"}, "values": {"band_gap_eV": 0.0}, "ground_state": {"method": "r²SCAN", "program": "dft", "energy_above_hull_meV_per_atom": 0, "band_gap_eV": 0.0, "band_gap_with_spin_orbit_eV": 0.0, "magnetic_order": "antiferromagnetic"}, "run_times": {"this_property": ["HSE06 single point with band energies (16 atoms, 64 k-points, bands at 1 k-point, spin-polarised): 4.0 min on 16 vCPUs (AMD EPYC).", "HSE06 single point (16 atoms, 64 k-points, spin-polarised): 2.2 min on 16 vCPUs (AMD EPYC).", "Together these used 99 vCPU-minutes."]}}